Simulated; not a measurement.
{"formula": "Sc2CBr2", "space_group": "R-3m", "property": "Bader charges", "method": {"name": "r²SCAN+rVV10, with Bader's analysis of the density", "program": "our DFT code", "known_error": "In our tests on over 100 crystals, our DFT code's and VASP's mean charges of an element differed by 0.01 e in the median, and by about 0.3 e at most, in perchlorates, where our DFT code's match a calculation with all the electrons."}, "notes": ["A Bader charge is not an oxidation state: in a salt it's usually smaller, and in an alloy it also counts how the atoms share the space.", "Our own script averages the atoms' charges, and gives any maximum of the density on a bond between two like atoms of a non-metal or metalloid to those atoms."], "caution": "The crystal's structure or ground state is in some doubt; see the notes after the results.", "values": {"mean_charges_e": {"Sc": 1.79, "C": -2.19, "Br": -0.69}, "mean_basin_volumes_Å3": {"Sc": 9.9, "C": 18.9, "Br": 30.3}}, "structure": {"cell": {"a": 3.504, "c": 28.023}, "sites": [["Sc", "6c", 0, 0, 0.3765], ["C", "3a", 0, 0, 0], ["Br", "6c", 0, 0, 0.225]], "relaxed_in": "r²SCAN+rVV10", "starting_structure": "a calculated one, made by putting other elements into a structure from the Materials Project or the Crystallography Open Database and relaxing it with the learned potential PET-OMat"}, "ground_state": {"method": "r²SCAN+rVV10", "program": "our DFT code", "energy_above_hull_meV_per_atom": 0, "magnetic_order": "none"}, "notes_on_the_results": {"notes": ["The remaining notes are on the crystal's structure and ground state.", "At its size, the gap in r²SCAN+rVV10 is typically 20 to 40% too narrow, by our tests, and can be under half the real one."]}, "run_times": {"this_property": ["Our DFT code, r²SCAN+rVV10 single point with Bader charges (5 atoms, 432 k-points): 12 s on 4 vCPUs (Intel Xeon)."]}}